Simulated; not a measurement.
{"formula": "Sr3Al2VO9", "space_group": "P-3m1", "property": "plasma frequency and Fermi velocity", "method": {"name": "r²SCAN", "program": "The DFT code and BoltzTraP2 26.3.1", "known_error": "In our tests on 28 metals, its plasma frequencies missed the measured ones by 13% in the median and were mostly too high, most of all in the magnets Fe and FeSn, at 1.7 and 2.6 times the measured."}, "notes": ["BoltzTraP2 interpolated the bands from 204 irreducible k-points. The sums over the Fermi surface are at 300 K, without spin–orbit coupling. The plasma frequency is Drude's, unscreened. All electrons are taken to have one mean free path λ, which isn't calculated. Correlations that make electrons heavier are left out.", "These are the figures of the magnetic order that is given, and can change much with that order.", "The remaining notes are on the crystal's structure and ground state.", "r²SCAN can give a metal moments that are too large, or that the real one lacks, and can choose the wrong order."], "caution": "The crystal's structure or ground state is in some doubt; see the notes after the results.", "structure": {"cell": {"a": 5.363, "c": 6.599}, "sites": [["Sr", "1a", 0, 0, 0], ["Sr", "2d", "1/3", "2/3", 0.3318], ["Al", "2d", "1/3", "2/3", 0.8386], ["V", "1b", 0, 0, 0.5], ["O", "3e", 0.5, 0, 0], ["O", "6i", 0.1654, 0.8346, 0.6641]], "relaxed_in": "r²SCAN", "starting_structure": "a calculated one from the Alexandria database"}, "values": {"plasma_frequency_eV": 1.55, "rms_fermi_velocity_1e5_m_per_s": 2.2, "resistivity_times_mean_free_path_1e-16_ohm_m2": 46.2, "lowest_plasma_frequency_eV": 0.45, "highest_plasma_frequency_eV": 1.87, "resistivity_times_mean_free_path_along_best_axis_1e-16_ohm_m2": 31.8, "resistivity_times_mean_free_path_along_worst_axis_1e-16_ohm_m2": 503}, "ground_state": {"method": "r²SCAN", "program": "dft", "energy_above_hull_meV_per_atom": 87, "magnetic_order": "antiferromagnetic", "kind_of_order_is_decided_in_this_method": false}, "notes_on_the_results": {"notes": ["The plasma frequency is 1.87 eV in the ab plane and 0.45 along c, with a root mean square of 1.55. On their own k-mesh, these sums have 0.21 states per eV and atom at the Fermi level.", "The resistivity times λ is 31.8 × 10⁻¹⁶ Ω m² in the ab plane and 503 along c, with a harmonic mean of 46.2.", "The remaining notes are on the crystal's structure and ground state.", "The magnetic order is undecided, since the lowest states are too close to rank with confidence.", "The ground state's Fermi level lies about 0.3 eV below a gap of about 1.6 eV, with 2 holes between them for every 30 atoms. The crystal's carriers and moments are those of holes in its anions' p bands. A functional without exact exchange spreads such holes too far, and so can a hybrid on the same symmetric structure. A real crystal would probably trap them, on single anions or in bonds between two, and not be a magnetic metal."]}, "run_times": {"this_property": ["r²SCAN single point with band energies, 5 runs (30 atoms, 243 k-points, spin-polarised): from 15 s (bands at 31 k-points) to 60 s (bands at 204 k-points) on 16 vCPUs, summing to 3.6 min.", "BoltzTraP2, band interpolation and Boltzmann transport, 3 runs (30 atoms, 18 bands): from 3 s (31 irreducible k-points) to 4 s (204 irreducible k-points) on 4 vCPUs (AMD EPYC), summing to 10 s.", "Together these used 58 vCPU-minutes."]}}